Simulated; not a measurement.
{"fragment": "Rh(cyclo[CH2CHCHCHCHCH])(EtCp)", "formula": "RhC13H16", "abbreviations": {"EtCp": "ethylcyclopentadienyl, C7H9"}, "face": "Rh(211)", "about": "Part of a network of reactions for the thermal atomic layer deposition of Rh on itself. The slab was cut from the crystal at rev-vdW-DF2's lattice (a = 3.811 Å), and is 8.4 Å thick, with its lowest 50% of atoms held. It has (111) terraces three atoms wide, between (100) steps. In rev-vdW-DF2's tests of this slab with Cl, CO and an adatom, a finer k-mesh than the energies' moved an energy of adsorption by up to 0.02 eV (1.3%), a wider cell (where the site was the same) by 0.006 eV (0.4%), and more held layers by 0.03 eV (1.7%), where the percentages are of those energies' mean size. The clean slab has no moment in rev-vdW-DF2, but r²SCAN+rVV10 has a magnetic state that is 2 meV an atom lower, which isn't used.", "method": "Plane-wave PAW DFT. rev-vdW-DF2 made the structures and vibrations, from starts that learned potentials proposed, and r²SCAN+rVV10, optB88-vdW and RPBE are single points on those structures. optB88-vdW is close kin to rev-vdW-DF2, so their agreement shows little, and RPBE has no dispersion, so it binds large fragments too weakly. A star marks what is adsorbed. Each fragment is alone in its cell on a clean face, where a film that grows is crowded and rough. Energies are electronic, with no zero-point energy unless they say so. The slab is Rh120, with its lowest 60 atoms held, in a cell of 1.78 nm² by 27.5 Å, with a dipole correction. Its k-mesh is 2×2 shifted for structures and 2×2 shifted for energies, which are extrapolated from a Gaussian smearing of 0.2 eV. Each energy had a search for lower electronic states. rev-vdW-DF2's also tested for a magnet, and the other methods have spin only where it found one. Free molecules and solids were relaxed in rev-vdW-DF2 too, in cells and meshes of their own, and each method has one cutoff for them and the slab. Atoms count as bonded within 1.22 times the sum of their covalent radii plus 0.1 Å, and hollows of different stacking aren't told apart. Wavenumbers are with the slab held still, so by the reduced mass the stretch of a bond to one of its atoms is too low, by up to about half where that atom is much the lighter.", "search": "The learned potential PET-MAD relaxed 112 starts, which were made by docking it at random sites. It then tried 96 changes to the lowest. Another learned potential relaxed 144 more starts. DFT relaxed 6 of the proposed structures.", "known_errors": ["Against 9 binding energies of H, O and small molecules on Ru, Rh and Ir, derived from measurements, the mean absolute error was 0.33 eV (29% of the mean size) in rev-vdW-DF2, 0.49 (43%) in r²SCAN+rVV10, 0.33 (29%) in optB88-vdW and 0.29 (25%) in RPBE. In rev-vdW-DF2, all of them were too strong. RPBE's error is mostly that of NH₃ and two alkanes, which it binds too weakly or not at all. In rev-vdW-DF2, 7 differences between them of over 0.2 eV (0.61 on average) were 25% off, and 100% had the right sign. So rev-vdW-DF2 missed our pass mark (0.2 eV and 25%, with differences under 50% off and 85% right in sign). Trends between faces are barely tested. No measured case had a halogen, a precursor or a large ligand, or was on Mo or a compound.", "In all 26 whole reactions that were checked against tabulated enthalpies (of metal halides, carbonyls and RuO₄), all four methods put the way from the gaseous precursor to the film too far uphill, by a mean 1.6 to 1.9 eV a molecule (47% to 57% of the mean size). Their spread doesn't show this error, and how it's shared among the steps is unknown.", "A random 75 early fragments were searched again, about three times as hard and from another seed. In rev-vdW-DF2 that found a state over 0.1 eV lower (3% of a mean formation energy) in 6 of them, by at most 0.8 eV. The larger ones among them had had about 50 to 65 starts on PET-MAD, where later ones have 112."], "first_starts_that_became_something_else_on_PET-MAD": {"Rh(cyclo[CCHCH2CHCHCH])(EtCp)* + H*": 3, "Rh(cyclo[CCH2CHCHCHCH])* + (EtCp)* + H*": 2, "Rh(cyclo[CCH2CHCHCHCH])(EtCp)* + H*": 2, "RhH(cyclo[C(CH2CH3)CCHCHCH])(cyclo[CH2CHCHCHCHCH])*": 1, "others": 4}, "formation_energy_eV": {"reaction": "Rh(solid) + 13 CH4(g) → Rh(cyclo[CH2CHCHCHCHCH])(EtCp)* + 18 H2(g)", "rev-vdW-DF2": 8.96, "r²SCAN+rVV10": 9.98, "optB88-vdW": 9.06, "RPBE": 13.69, "range": "4.73 eV, 45% of their mean size (1.02 eV without RPBE)", "signs": "agree"}, "in_rev-vdW-DF2": {"bonded": "Rh to 5 Rh; C to 1 Rh (×9)", "bonds_to_the_slab_Å": {"Rh1–Rh(s)": [2.57, 2.58, 2.62, 2.62, 2.65], "C9–Rh(s)": [2.26], "C12–Rh(s)": [2.21], "C14–Rh(s)": [2.2], "C16–Rh(s)": [2.18], "C18–Rh(s)": [2.18], "C20–Rh(s)": [2.13], "C22–Rh(s)": [2.17], "C27–Rh(s)": [2.14], "C29–Rh(s)": [2.2]}, "own_bonds_Å": {"C2–C6": 1.52, "C6–C9": 1.51, "Rh1–C10": 2.1, "C9–C10": 1.48, "C10–C12": 1.47, "C12–C14": 1.43, "C9–C16": 1.44, "C14–C16": 1.48, "C18–C20": 1.43, "C20–C22": 1.49, "C22–C24": 1.53, "C24–C27": 1.51, "C18–C29": 1.45, "C27–C29": 1.43}, "bader_charge_e": -0.24, "bader_charges_e": {"Rh1": 0.16, "C2": 0.02, "C6": 0.07, "C9": -0.07, "C10": -0.11, "C12": -0.09, "C14": -0.09, "C16": -0.09, "C18": -0.08, "C20": -0.09, "C22": -0.11, "C24": 0.05, "C27": -0.08, "C29": -0.08}, "work_function_eV": {"clean": 5.14, "with_it": 4.13}, "d_band_centre_of_the_bonded_atoms_when_clean_eV": -1.72, "largest_move_of_a_slab_atom_Å": 0.26, "wavenumbers_cm-1": "63 85 94 104 114 124 133 136 143 155 166 222 233 266 315 323 348 353 378 382 428 463 527 545 567 574 588 621 746 748 760 762 770 793 801 820 825 843 859 876 883 912 934 946 958 970 971 1009 1016 1029 1050 1058 1099 1117 1123 1147 1181 1217 1239 1253 1277 1284 1313 1326 1331 1346 1354 1382 1388 1390 1397 1420 1430 1433 2689 2729 2810 2890 2928 2940 2968 3016 3019 3025 3040 3055 3067 3078 3089 3103", "poses_and_their_eV_above_it_on_the_structures_mesh": [["Rh to 5 Rh; C to 1 Rh (×9)", 0.0], ["Rh to 5 Rh; C to 1 Rh (×7); H to 1 Rh", 0.75], ["Rh to 5 Rh; C to 1 Rh (×7); H to 1 Rh", 0.82]], "structure_Å": "Rh1 0.00 0.00 0.78; C2 -3.22 3.00 3.08; H3 -4.07 2.50 3.56; H4 -3.04 3.96 3.59; H5 -3.55 3.24 2.04; C6 -1.97 2.13 3.10; H7 -1.70 1.92 4.15; H8 -1.11 2.69 2.68; C9 -2.08 0.80 2.40; C10 -1.05 -0.24 2.58; H11 -0.29 -0.12 3.37; C12 -1.68 -1.55 2.34; H13 -1.28 -2.48 2.75; C14 -3.04 -1.33 1.95; H15 -3.84 -2.06 2.06; C16 -3.29 0.13 1.98; H17 -4.29 0.54 2.10; C18 4.92 0.26 2.09; H19 5.81 -0.24 2.49; C20 3.70 -0.48 1.93; H21 3.65 -1.51 2.27; C22 2.43 0.25 1.70; H23 1.60 -0.41 2.04; C24 2.39 1.61 2.40; H25 1.50 2.19 2.09; H26 2.30 1.45 3.49; C27 3.65 2.40 2.13; H28 3.66 3.44 2.49; C29 4.89 1.71 2.06; H30 5.83 2.25 2.22; Rh(s) 0.41 -1.33 -1.40; Rh(s) -0.14 1.37 -1.39; Rh(s) 2.26 0.46 -0.46; Rh(s) -2.38 0.92 0.16; Rh(s) -1.85 -1.79 0.16; Rh(s) 4.70 -0.44 0.04; Rh(s) 4.17 2.27 0.06"}, "doubts": ["Some of these results are doubtful; see the notes after them."], "notes_on_the_results": {"doubts": ["It is 0.75 eV higher in rev-vdW-DF2 in the lowest pose found with no bond past the usual limit.", "It has a ring that lies on the slab, and holds its Rh by only one carbon, so it's well on the way to splitting.", "In DFT 1 of its 6 starts didn't stay whole, and the lowest of those became Rh(cyclo[CH2CHCHCHCHCH])* + (EtCp)*, so this minimum may be a high and short-lived one, whose energy is no guide to how strongly the face binds it."]}, "run_times": ["a search for a fragment's poses with the learned potential PET-MAD (150 atoms): 2,096 s on 16 vCPUs (AMD EPYC).", "relaxations with a learned potential, and not DFT (150 atoms): 51 s on one shared H100.", "rev-vdW-DF2 relaxation of a slab, 7 runs (120 to 150 atoms): 124 to 1,488 s each on 16 vCPUs (AMD EPYC, Intel Xeon).", "rev-vdW-DF2 single point on a slab, with a search for lower electronic states, 3 runs (120 to 150 atoms): 92 to 717 s each on 16 vCPUs (AMD EPYC).", "r²SCAN+rVV10 single point on a slab, with a search for lower electronic states, 2 runs (120 to 150 atoms): 231 to 407 s each on 16 vCPUs (AMD EPYC).", "optB88-vdW single point on a slab, with a search for lower electronic states, 2 runs (120 to 150 atoms): 119 to 150 s each on 16 vCPUs (AMD EPYC).", "RPBE single point on a slab, with a search for lower electronic states, 2 runs (120 to 150 atoms): 76 to 397 s each on 16 vCPUs (AMD EPYC, Intel Xeon).", "rev-vdW-DF2 force constants of an adsorbate by finite differences in the DFT code, 5 runs (150 atoms): 2,023 to 3,360 s each on 16 vCPUs (AMD EPYC, Intel Xeon)."]}